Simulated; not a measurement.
{"material": "amorphous Al₀.₇Tm₀.₃O₁.₅ on monolayer WSe₂", "family": "amorphous insulators on monolayer channels", "design": {"channel": "WSe2", "host": "Al", "guest": "Tm", "share": 0.3, "nitrogen": 0}, "what": "one periodic stack of amorphous Al₀.₇Tm₀.₃O₁.₅ and monolayer WSe₂, with two interfaces", "formula": "Al38Tm16W12H8O85Se24", "method": "A stack is periodic, with one perfect trigonal prismatic sheet of 12 formula units between the two faces of a film of the insulator. The film was melted and quenched alone by the learned potential PET-MAD, with every mass set to 25 u, and four hydrogens on each face, which extra anions balance (two H₂O in an oxide). Restraints kept it within 21 Å, the anions apart, and each hydrogen on an anion near its face. That potential, with D3's dispersion, laid the sheet on the film and set the stack's height. Then r²SCAN+rVV10 relaxed its atoms for up to about eight steps at Γ, and r²SCAN at one other k-point lined up the sheet and the film's middle by the potentials at their atoms. The insulator's edges are medians over 6 cells of the glass alone, which PET-MAD quenched and r²SCAN relaxed. They are from PBE0 with 1/ε∞ of exact exchange, in one snapshot of PET-MAD's zero-point and 300 K vibrations. The sheet is cut from the 2H crystal, as r²SCAN+rVV10 relaxes that. Its edges are the free sheet's in HSE06, each moved as spin–orbit coupling moves r²SCAN's. The code is our DFT code, but for the crystal, the spin–orbit shifts and the glass's ε∞, which are VASP's.", "check_against_measurements": {"summary": "This method failed its check, against 20 barriers for holes by photoemission on MoS₂ and WS₂ of one or more layers. A change of insulator was 1.31 eV off (root mean square), where 0.5 was allowed and predicting no change gives 1.28. The values were 1.0 eV off, and the worst, one each of TiO₂ and ZnO, 2.5 eV. Three changes of channel on silica were 0.95 eV off, against 0.57. Six conduction edges by internal photoemission were from 0.4 eV too low to 1.4 eV too high. These figures are from before hydrogen was tethered to the anions in the melt. The channel's gap, which the barrier for electrons subtracts, is unchecked, as are the density, the permittivity and the bonds.", "properties": {}}, "known_limit": "Where our DFT code holds a lanthanide's 4f shell in the core, it uses pslibrary's PAW files with an added f projector. That projector was set by agreement with VASP, so a repeat in VASP isn't wholly independent.", "caveats": ["The barriers rest on the dipoles of the film's faces, which the potential and the assumed amount of hydrogen set, and the standard errors leave that out. The potential feels no long-range field, and nothing keeps a film unpolarised. So a stack's barriers are for the film's middle, between faces whose own can differ by 2 eV. An insulator that is grown on a sheet may meet it quite differently, and its screening of the sheet's gap isn't included.", "A stack has a gap if r²SCAN gives it over 0.3 eV at its one k-point. The others are averaged in, and the mean is unsound if they are the majority.", "The learned potential treated Tm as Lu. DFT has Tm with its 4f shell in the core, so the edges leave out any 4f levels.", "By our own rule, a cell is partly crystallised if its cations' strongest Bragg peak is over half a perfect crystal's. Glassy ones have 0.15 to 0.4 of it, and some lie between.", "The hybrid's gaps of these glasses can miss those of real films by about 2 eV either way. Silica's is 9.9 eV against a measured 8.9 (Afanas'ev and Stesmans, 2000).", "The quick quench leaves defects in some films, such as molecules of water, or silicon with under four anions."], "this_stack": {"electron_barrier_ev": 1.592, "hole_barrier_ev": 3.197, "r2scan_gap_at_one_k_point_ev": 2.279}, "mean_of_all_stacks": {"electron_barrier_ev": 1.728, "hole_barrier_ev": 3.062, "percent_with_a_gap": 100.0}, "partly_crystallised": false, "strongest_bragg_peak_of_the_cations": 0.211, "closest_pair_across_without_hydrogen": {"atoms": "Se–O", "angstrom": 3.06}, "hydrogens_on_no_anion": 0, "oxygens_with_two_or_more_hydrogens": 0, "quench_ps": 13.8, "structure_from_learned_potential": {"lattice_angstrom": [[11.424, 0.0, 0.0], [-5.712, 9.894, 0.0], [0.0, 0.0, 24.619]], "sites_fractional": [["W", 0.1489, 0.6561, 0.0582], ["Se", 0.8187, 0.3257, 0.9911], ["Se", 0.8178, 0.3249, 0.1259], ["W", 0.319, 0.9936, 0.0567], ["Se", 0.9844, 0.657, 0.9901], ["Se", 0.9847, 0.6591, 0.1259], ["W", 0.1519, 0.1588, 0.057], ["Se", 0.8176, 0.8251, 0.9898], ["Se", 0.8183, 0.8251, 0.1254], ["W", 0.318, 0.4915, 0.0577], ["Se", 0.9838, 0.1586, 0.9903], ["Se", 0.9854, 0.1577, 0.1248], ["W", 0.4863, 0.8252, 0.0577], ["Se", 0.1503, 0.4906, 0.9908], ["Se", 0.1519, 0.4917, 0.1259], ["W", 0.4853, 0.3257, 0.0575], ["Se", 0.1508, 0.9912, 0.9894], ["Se", 0.1516, 0.9911, 0.1234], ["W", 0.6519, 0.6588, 0.0577], ["Se", 0.3186, 0.3257, 0.9899], ["Se", 0.3179, 0.3244, 0.1249], ["W", 0.8172, 0.991, 0.0579], ["Se", 0.4851, 0.6582, 0.9899], ["Se", 0.4847, 0.658, 0.1252], ["W", 0.6518, 0.1578, 0.0579], ["Se", 0.3163, 0.8217, 0.9913], ["Se", 0.3178, 0.8275, 0.1234], ["W", 0.8187, 0.4926, 0.0584], ["Se", 0.4869, 0.1597, 0.9898], ["Se", 0.4848, 0.1587, 0.1249], ["W", 0.9835, 0.8238, 0.0572], ["Se", 0.6531, 0.4927, 0.9903], ["Se", 0.6509, 0.4917, 0.1254], ["W", 0.9848, 0.3253, 0.0585], ["Se", 0.6515, 0.9913, 0.9902], ["Se", 0.6514, 0.9918, 0.1257], ["Al", 0.7366, 0.698, 0.7781], ["Tm", 0.9134, 0.3037, 0.6329], ["Al", 0.6458, 0.8336, 0.3497], ["O", 0.4836, 0.0152, 0.249], ["Al", 0.4445, 0.395, 0.5664], ["Tm", 0.1688, 0.0111, 0.4433], ["Al", 0.8753, 0.5612, 0.623], ["Tm", 0.9939, 0.0787, 0.3138], ["O", 0.7596, 0.5452, 0.6773], ["O", 0.1981, 0.7636, 0.6815], ["O", 0.879, 0.6809, 0.7958], ["O", 0.0004, 0.4736, 0.3026], ["Al", 0.2086, 0.9197, 0.7025], ["Al", 0.1216, 0.5955, 0.7031], ["Tm", 0.48, 0.3973, 0.7076], ["O", 0.0361, 0.6442, 0.5844], ["O", 0.631, 0.282, 0.7014], ["O", 0.4611, 0.2478, 0.7795], ["O", 0.3244, 0.4479, 0.5559], ["Tm", 0.6824, 0.7141, 0.5474], ["O", 0.7843, 0.9983, 0.3355], ["Al", 0.3703, 0.6593, 0.2977], ["O", 0.8234, 0.1865, 0.559], ["O", 0.8321, 0.1524, 0.4552], ["O", 0.7773, 0.7835, 0.7141], ["O", 0.4882, 0.6921, 0.4948], ["O", 0.1968, 0.9293, 0.5201], ["O", 0.7164, 0.3828, 0.8347], ["O", 0.476, 0.44, 0.8619], ["O", 0.9731, 0.0299, 0.6766], ["O", 0.208, 0.8673, 0.3982], ["Al", 0.3565, 0.6155, 0.5457], ["Al", 0.3796, 0.9005, 0.3894], ["O", 0.9753, 0.4204, 0.8649], ["O", 0.069, 0.4055, 0.5747], ["Al", 0.2885, 0.8425, 0.5139], ["O", 0.8378, 0.7062, 0.6009], ["O", 0.0594, 0.2741, 0.3598], ["O", 0.4051, 0.882, 0.4623], ["Tm", 0.1292, 0.2656, 0.5349], ["Al", 0.8055, 0.2954, 0.8401], ["O", 0.1385, 0.8951, 0.7641], ["O", 0.4352, 0.9514, 0.8805], ["O", 0.8655, 0.5743, 0.3655], ["O", 0.9602, 0.0567, 0.5383], ["Al", 0.8136, 0.0526, 0.5139], ["Al", 0.2216, 0.4189, 0.7237], ["O", 0.6314, 0.5148, 0.7714], ["O", 0.6216, 0.7445, 0.8037], ["O", 0.3789, 0.1417, 0.4277], ["O", 0.2806, 0.616, 0.8746], ["O", 0.3284, 0.7241, 0.2357], ["Al", 0.7398, 0.1276, 0.7396], ["Al", 0.9308, 0.3333, 0.4542], ["O", 0.0507, 0.5899, 0.7692], ["O", 0.7571, 0.9876, 0.7574], ["O", 0.3443, 0.4214, 0.4013], ["O", 0.0063, 0.2406, 0.2599], ["O", 0.5414, 0.7275, 0.3011], ["Tm", 0.561, 0.9308, 0.6208], ["Al", 0.1295, 0.5486, 0.8305], ["O", 0.7857, 0.6726, 0.4779], ["O", 0.5805, 0.8977, 0.4015], ["O", 0.9354, 0.8615, 0.294], ["Al", 0.8147, 0.809, 0.4365], ["O", 0.7766, 0.3923, 0.5977], ["O", 0.5386, 0.8179, 0.6966], ["Tm", 0.8154, 0.4737, 0.7493], ["O", 0.7371, 0.1489, 0.8762], ["O", 0.1413, 0.0992, 0.2424], ["O", 0.7068, 0.2712, 0.3098], ["O", 0.6189, 0.9848, 0.528], ["O", 0.6423, 0.2564, 0.4894], ["O", 0.2634, 0.2845, 0.7114], ["O", 0.8392, 0.3441, 0.3992], ["O", 0.4163, 0.7798, 0.7993], ["O", 0.5712, 0.5104, 0.5252], ["Al", 0.5562, 0.8648, 0.4714], ["Al", 0.4378, 0.6471, 0.6717], ["O", 0.1393, 0.916, 0.6342], ["Tm", 0.0334, 0.7792, 0.3461], ["O", 0.6771, 0.7254, 0.3919], ["O", 0.1916, 0.4624, 0.7891], ["Al", 0.851, 0.4229, 0.335], ["O", 0.1753, 0.1639, 0.6063], ["Al", 0.0895, 0.3884, 0.303], ["Al", 0.4949, 0.1423, 0.7385], ["Al", 0.054, 0.7452, 0.7982], ["O", 0.2609, 0.4906, 0.2988], ["Al", 0.5676, 0.3831, 0.8213], ["O", 0.418, 0.1996, 0.2911], ["O", 0.9585, 0.5001, 0.6736], ["Al", 0.1688, 0.3222, 0.4159], ["O", 0.207, 0.898, 0.2809], ["Al", 0.7264, 0.6753, 0.6588], ["O", 0.8333, 0.2873, 0.7694], ["O", 0.7558, 0.0964, 0.6689], ["Al", 0.5395, 0.1455, 0.2953], ["O", 0.1613, 0.1938, 0.4575], ["Al", 0.0635, 0.5335, 0.5391], ["Tm", 0.413, 0.5868, 0.819], ["O", 0.5519, 0.5845, 0.6442], ["O", 0.2487, 0.5629, 0.6812], ["Tm", 0.3887, 0.2725, 0.3674], ["Tm", 0.3295, 0.0903, 0.5948], ["Al", 0.6667, 0.1655, 0.5395], ["Tm", 0.7176, 0.121, 0.3775], ["Al", 0.2463, 0.067, 0.2846], ["O", 0.4435, 0.714, 0.6019], ["O", 0.188, 0.1035, 0.3467], ["Tm", 0.7857, 0.4935, 0.4461], ["O", 0.3658, 0.0623, 0.6889], ["Al", 0.3435, 0.8697, 0.2707], ["O", 0.4132, 0.536, 0.7326], ["O", 0.1516, 0.7285, 0.8498], ["Al", 0.4948, 0.2559, 0.4726], ["Tm", 0.9766, 0.9438, 0.6012], ["Al", 0.1754, 0.788, 0.6126], ["O", 0.2328, 0.6613, 0.5234], ["O", 0.9718, 0.8849, 0.4069], ["O", 0.559, 0.1369, 0.5968], ["O", 0.9337, 0.4708, 0.4915], ["O", 0.4823, 0.3225, 0.6242], ["O", 0.7439, 0.8712, 0.6187], ["O", 0.1015, 0.3851, 0.4647], ["O", 0.3931, 0.2415, 0.5291], ["Tm", 0.5273, 0.5577, 0.4398], ["Al", 0.3289, 0.789, 0.8566], ["Al", 0.623, 0.2964, 0.6308], ["Al", 0.7951, 0.947, 0.6905], ["O", 0.0628, 0.3034, 0.6856], ["O", 0.5664, 0.0441, 0.7573], ["O", 0.3411, 0.8861, 0.5849], ["O", 0.569, 0.3963, 0.4238], ["Al", 0.5766, 0.8664, 0.7681], ["O", 0.743, 0.8818, 0.4835], ["O", 0.5069, 0.0587, 0.3598], ["O", 0.3429, 0.7844, 0.3331], ["Al", 0.1197, 0.1888, 0.6715], ["H", 0.1036, 0.0414, 0.2112], ["H", 0.3842, 0.7372, 0.2045], ["H", 0.8448, 0.8006, 0.2816], ["H", 0.0175, 0.2405, 0.2212], ["H", 0.6407, 0.0861, 0.8764], ["H", 0.4292, 0.393, 0.8946], ["H", 0.4007, 0.9948, 0.9035], ["H", 0.9828, 0.425, 0.9041]]}, "structure_after_r2scan": {"lattice_angstrom": [[11.424, 0.0, 0.0], [-5.712, 9.894, 0.0], [0.0, 0.0, 24.619]], "sites_fractional": [["W", 0.1039, 0.6313, 0.058], ["Se", 0.7725, 0.2991, 0.9907], ["Se", 0.7717, 0.2975, 0.1266], ["W", 0.273, 0.9663, 0.0565], ["Se", 0.9377, 0.6299, 0.9895], ["Se", 0.9387, 0.6325, 0.1261], ["W", 0.1058, 0.1325, 0.0568], ["Se", 0.7716, 0.7983, 0.9893], ["Se", 0.773, 0.7984, 0.1256], ["W", 0.2729, 0.4652, 0.0575], ["Se", 0.9379, 0.1321, 0.9896], ["Se", 0.9395, 0.1308, 0.1254], ["W", 0.4395, 0.7987, 0.0576], ["Se", 0.1049, 0.4646, 0.9908], ["Se", 0.1065, 0.4656, 0.1259], ["W", 0.4389, 0.299, 0.0577], ["Se", 0.1047, 0.9648, 0.9889], ["Se", 0.105, 0.964, 0.1233], ["W", 0.6066, 0.6322, 0.0578], ["Se", 0.273, 0.2994, 0.9892], ["Se", 0.2719, 0.2984, 0.1254], ["W", 0.7721, 0.9647, 0.0577], ["Se", 0.4405, 0.6322, 0.9898], ["Se", 0.4395, 0.6311, 0.1252], ["W", 0.6058, 0.1313, 0.0581], ["Se", 0.2709, 0.7963, 0.9902], ["Se", 0.2711, 0.8006, 0.1242], ["W", 0.7727, 0.465, 0.0586], ["Se", 0.4411, 0.1341, 0.9898], ["Se", 0.4382, 0.1317, 0.1254], ["W", 0.9377, 0.7968, 0.0569], ["Se", 0.6074, 0.4657, 0.9904], ["Se", 0.6051, 0.4648, 0.126], ["W", 0.9384, 0.2979, 0.0584], ["Se", 0.6064, 0.9651, 0.99], ["Se", 0.6059, 0.9649, 0.1261], ["Al", 0.7468, 0.7033, 0.7788], ["Tm", 0.9239, 0.3104, 0.6329], ["Al", 0.6579, 0.8412, 0.3494], ["O", 0.4986, 0.0235, 0.2486], ["Al", 0.4589, 0.4025, 0.5656], ["Tm", 0.1808, 0.0198, 0.4427], ["Al", 0.8867, 0.5691, 0.6237], ["Tm", 0.0067, 0.0861, 0.3123], ["O", 0.7728, 0.5558, 0.6782], ["O", 0.2117, 0.7695, 0.6832], ["O", 0.8886, 0.6868, 0.7969], ["O", 0.0127, 0.4832, 0.3037], ["Al", 0.2217, 0.9263, 0.7032], ["Al", 0.1325, 0.6001, 0.7041], ["Tm", 0.4929, 0.4049, 0.7072], ["O", 0.0494, 0.6504, 0.5858], ["O", 0.6436, 0.2888, 0.7008], ["O", 0.4723, 0.2543, 0.7784], ["O", 0.3387, 0.4557, 0.5553], ["Tm", 0.6968, 0.7216, 0.5465], ["O", 0.7969, 0.0051, 0.3351], ["Al", 0.3829, 0.6675, 0.2969], ["O", 0.835, 0.1941, 0.5585], ["O", 0.843, 0.1596, 0.455], ["O", 0.7877, 0.7895, 0.7151], ["O", 0.5003, 0.7, 0.4952], ["O", 0.2125, 0.9411, 0.5199], ["O", 0.7247, 0.3858, 0.8352], ["O", 0.4802, 0.4414, 0.8604], ["O", 0.9847, 0.0355, 0.6772], ["O", 0.2192, 0.8742, 0.3981], ["Al", 0.3688, 0.6231, 0.5462], ["Al", 0.3909, 0.9084, 0.3895], ["O", 0.9835, 0.4225, 0.8644], ["O", 0.0814, 0.4117, 0.5748], ["Al", 0.3002, 0.85, 0.514], ["O", 0.8509, 0.7117, 0.6005], ["O", 0.0697, 0.2808, 0.3592], ["O", 0.4174, 0.8901, 0.4624], ["Tm", 0.1425, 0.2725, 0.5349], ["Al", 0.8134, 0.2981, 0.8407], ["O", 0.1495, 0.901, 0.7644], ["O", 0.4366, 0.9494, 0.8866], ["O", 0.8758, 0.5824, 0.3661], ["O", 0.9715, 0.0628, 0.5387], ["Al", 0.826, 0.0598, 0.5136], ["Al", 0.2326, 0.4249, 0.723], ["O", 0.6423, 0.52, 0.772], ["O", 0.631, 0.7486, 0.8043], ["O", 0.3905, 0.1505, 0.4263], ["O", 0.2859, 0.6174, 0.8749], ["O", 0.3447, 0.7357, 0.2352], ["Al", 0.7506, 0.1328, 0.7401], ["Al", 0.941, 0.3407, 0.4554], ["O", 0.0581, 0.5957, 0.7694], ["O", 0.7675, 0.9931, 0.7583], ["O", 0.3538, 0.4301, 0.4011], ["O", 0.0194, 0.2503, 0.2594], ["O", 0.5538, 0.7341, 0.3007], ["Tm", 0.5712, 0.9375, 0.6216], ["Al", 0.1361, 0.5534, 0.8303], ["O", 0.8021, 0.6844, 0.4777], ["O", 0.5936, 0.9061, 0.4014], ["O", 0.9469, 0.8682, 0.2924], ["Al", 0.8271, 0.8177, 0.4354], ["O", 0.7886, 0.4005, 0.598], ["O", 0.5487, 0.8234, 0.6975], ["Tm", 0.8252, 0.4796, 0.7497], ["O", 0.7465, 0.1501, 0.8761], ["O", 0.1518, 0.1033, 0.2413], ["O", 0.7189, 0.2798, 0.3107], ["O", 0.6309, 0.9901, 0.5285], ["O", 0.653, 0.2625, 0.4888], ["O", 0.2758, 0.2922, 0.7108], ["O", 0.8514, 0.3531, 0.4], ["O", 0.4287, 0.7875, 0.8018], ["O", 0.5857, 0.5173, 0.5242], ["Al", 0.5686, 0.8724, 0.4713], ["Al", 0.4489, 0.6531, 0.6719], ["O", 0.1519, 0.9204, 0.6349], ["Tm", 0.045, 0.7865, 0.3452], ["O", 0.688, 0.7322, 0.3917], ["O", 0.2013, 0.4722, 0.7874], ["Al", 0.8627, 0.4317, 0.3359], ["O", 0.1861, 0.1679, 0.6068], ["Al", 0.1008, 0.3971, 0.3028], ["Al", 0.5073, 0.1492, 0.7381], ["Al", 0.0632, 0.7518, 0.7989], ["O", 0.2722, 0.499, 0.2979], ["Al", 0.5768, 0.3874, 0.8215], ["O", 0.4305, 0.2074, 0.2895], ["O", 0.9693, 0.5058, 0.6742], ["Al", 0.1784, 0.33, 0.4154], ["O", 0.2208, 0.9062, 0.2808], ["Al", 0.7383, 0.6858, 0.6583], ["O", 0.8429, 0.2923, 0.7698], ["O", 0.7667, 0.1009, 0.6691], ["Al", 0.5524, 0.1541, 0.2947], ["O", 0.173, 0.2024, 0.4566], ["Al", 0.0757, 0.5405, 0.5399], ["Tm", 0.4209, 0.5908, 0.8194], ["O", 0.5629, 0.5904, 0.6448], ["O", 0.2592, 0.5681, 0.6803], ["Tm", 0.4013, 0.2826, 0.3658], ["Tm", 0.3407, 0.0962, 0.5944], ["Al", 0.6777, 0.1712, 0.5389], ["Tm", 0.7306, 0.1296, 0.3768], ["Al", 0.2595, 0.075, 0.2835], ["O", 0.4548, 0.7212, 0.6024], ["O", 0.2005, 0.1105, 0.3457], ["Tm", 0.7964, 0.5014, 0.4472], ["O", 0.3787, 0.0683, 0.6882], ["Al", 0.3584, 0.8795, 0.2711], ["O", 0.4239, 0.5422, 0.7328], ["O", 0.1598, 0.7327, 0.85], ["Al", 0.5055, 0.2629, 0.4718], ["Tm", 0.9894, 0.9492, 0.6016], ["Al", 0.1894, 0.7926, 0.6141], ["O", 0.2448, 0.6681, 0.5234], ["O", 0.9836, 0.894, 0.405], ["O", 0.5706, 0.1433, 0.5964], ["O", 0.9448, 0.4781, 0.4927], ["O", 0.4945, 0.3292, 0.6235], ["O", 0.7568, 0.8725, 0.6202], ["O", 0.1117, 0.3917, 0.4649], ["O", 0.4036, 0.2487, 0.5283], ["Tm", 0.5361, 0.5657, 0.4395], ["Al", 0.3355, 0.7911, 0.8582], ["Al", 0.6344, 0.3025, 0.6303], ["Al", 0.8072, 0.9529, 0.6918], ["O", 0.0733, 0.3083, 0.6855], ["O", 0.5772, 0.0504, 0.7577], ["O", 0.353, 0.8924, 0.5851], ["O", 0.5796, 0.4048, 0.424], ["Al", 0.5874, 0.8715, 0.7691], ["O", 0.7553, 0.8895, 0.4828], ["O", 0.5176, 0.0653, 0.3588], ["O", 0.3561, 0.792, 0.3333], ["Al", 0.1312, 0.1941, 0.6721], ["H", 0.1108, 0.0391, 0.2121], ["H", 0.403, 0.753, 0.2044], ["H", 0.8564, 0.8067, 0.28], ["H", 0.0291, 0.2532, 0.2206], ["H", 0.65, 0.0885, 0.8781], ["H", 0.4288, 0.3909, 0.8916], ["H", 0.3949, 0.9958, 0.9028], ["H", 0.9999, 0.4201, 0.903]]}, "definitions": "The barrier for holes is the channel's valence edge less the insulator's, and that for electrons is the insulator's conduction edge less the channel's. By our own rule, the glass's valence edge passes over one filled level for every 20 anions, which in oxides usually puts it 0.2 to 0.7 eV under the highest, and with nitrogen can put it further. Its conduction edge passes over up to as many empty levels that are spread over fewer than ten atoms.", "run_times": ["r²SCAN and HSE06 on the channel in our DFT code, 2 runs (3 to 12 atoms): 24 to 45 s each on 16 vCPUs (AMD EPYC, Intel Xeon).", "melt, quench and vibrations of the glass with PET-MAD, 6 runs (115 atoms): 1,409 to 2,331 s each on 4 vCPUs (AMD EPYC, Intel Xeon).", "r²SCAN relaxation of the glass in our DFT code, 6 runs (115 atoms): 147 to 387 s each on 16 vCPUs (AMD EPYC).", "levels of the glass in our DFT code, once with HSE06 and twice with dielectric-dependent PBE0, 6 runs (115 atoms): 240 to 818 s each on 16 vCPUs (AMD EPYC, Intel Xeon).", "melt and quench of the film with PET-MAD, 16 runs (147 atoms): 2,008 to 3,224 s each on 4 vCPUs (AMD EPYC).", "relaxation of the sheet on the film with PET-MAD and D3, 16 runs (183 atoms): 405 to 736 s each on 4 vCPUs (AMD EPYC, Intel Xeon).", "r²SCAN+rVV10 relaxation of the stack in our DFT code, 16 runs (183 atoms): 72 to 157 s each on 16 vCPUs (AMD EPYC)."]}